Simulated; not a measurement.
{"formula": "Ti4TaPt5", "space_group": "P4/mmm", "property": "orbital make-up of the electronic states", "method": {"name": "r²SCAN, with Löwdin's projections of the states", "program": "our DFT code", "known_error": "In our tests on 61 crystals, our DFT code and VASP agreed within 0.05 eV on a centre and 1 point on a share nine times in ten, but another choice of orbitals often changes a share by 10 to 60% of itself, and typically moves a centre by 0.1 eV, or by 0.3 for an early metal's d and 0.7 for a metal's p."}, "notes": ["Our DFT code projects the states on free atoms' orbitals, made orthogonal by Löwdin's method, and our own script averages over energy, so counts and shares are approximate.", "A shell's centre is the mean energy of the middle 80% of its filled states, over all its element's atoms, and its marks are the means around their 10% and 90% points. Its count includes its share of the bonds, so a formally empty shell has one too.", "Energies are from the Fermi level, and states are counted down to −12 eV, or −17 for Ti 3d and Ta 5d. A shell may have gaps between its marks, so its centre is a mean and needn't be a level. Weight in a distant band can pull a mark far out, and the centre too.", "Densities of states are of both spins, and are converged to about 5%, except beside narrow peaks and in dips. Those at the Fermi level are averaged over about 0.1 eV, so beside a steep edge they take in its tail.", "The rest of the states lies in shells that aren't named, such as most elements' outer s, or in no orbital, as between the atoms. Most metals' empty p shells aren't projected on, so their neighbours' counts and shares take in part of that weight.", "These states are calculated without spin–orbit coupling, which would split Pt 5d and Ta 5d.", "The remaining notes are on the crystal's structure and ground state.", "r²SCAN can give a metal moments that are too large, or that the real one lacks, and can choose the wrong order."], "caution": "The crystal's structure or ground state is in some doubt; see the notes after the results.", "structure": {"cell": {"a": 2.811, "c": 19.633}, "sites": [["Ti", "2g", 0, 0, 0.2033], ["Ti", "2g", 0, 0, 0.4011], ["Ta", "1a", 0, 0, 0], ["Pt", "1d", 0.5, 0.5, 0.5], ["Pt", "2h", 0.5, 0.5, 0.1035], ["Pt", "2h", 0.5, 0.5, 0.3025]], "relaxed_in": "r²SCAN", "starting_structure": "a calculated one from the Alexandria database"}, "values": {"filled_shells": {"Ti 3d": {"electrons_per_atom": 2.9, "centre_eV": -2.15, "lower_mark_eV": -5.5, "upper_mark_eV": -0.3}, "Ta 5d": {"electrons_per_atom": 4.0, "centre_eV": -2.8, "lower_mark_eV": -6.1, "upper_mark_eV": -0.5}, "Pt 5d": {"electrons_per_atom": 8.9, "centre_eV": -4.24, "lower_mark_eV": -5.9, "upper_mark_eV": -2.3}}, "states_at_the_fermi_level_per_eV_per_atom": 0.56, "mean_states_per_eV_per_atom_in_ranges_from_the_fermi_level": {"−1.5 to 0 eV": 0.74, "−0.3 to 0 eV": 0.6, "0 to 0.3 eV": 0.58, "0 to 1.5 eV": 0.94}, "shares_at_the_fermi_level_percent": {"Ti 3d": 56, "Pt 5d": 20, "Ta 5d": 13, "the rest": 10}, "states_at_the_fermi_level_per_eV_per_atom_of_its_element": {"Ti 3d": 0.79, "Ta 5d": 0.73, "Pt 5d": 0.23}}, "ground_state": {"method": "r²SCAN", "program": "our DFT code", "energy_above_hull_meV_per_atom": 14, "magnetic_order": "antiferromagnetic", "kind_of_order_is_decided_in_this_method": false}, "notes_on_the_results": {"notes": ["Within 1.5 eV of the Fermi level the density of states, per eV and atom and averaged over about 0.1 eV, is highest (1.37) at +1.15 eV. Within 1.5 eV of the Fermi level it is lowest (0.55) at +0.10 eV.", "The remaining notes are on the crystal's structure and ground state.", "The magnetic order is undecided, since the lowest states are too close to rank with confidence."]}, "run_times": {"this_property": ["Our DFT code, r²SCAN single point with density of states (20 atoms, 507 k-points, 1,587-point k-mesh for the density of states, spin-polarised): 92 s on 16 vCPUs (AMD EPYC)."]}}